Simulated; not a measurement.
{"formula": "Pb7SnTe8", "space_group": "Fm-3m", "property": "core-level shift in X-ray photoemission", "of": {"line": "Te 3d", "reference": "NiTe₂, in space group 164"}, "method": {"name": "r²SCAN without spin–orbit coupling, with a core electron taken out of one atom in a supercell of 64 atoms, and the valence electrons relaxed (ΔSCF). Our own script subtracts the reference crystal's result", "program": "VASP 6.6.1, with our DFT code and pydefect 0.10.1 for a charged supercell's images", "known_error": "In our tests on 31 lines of mostly covalent crystals with a gap and no oxygen or halogen, it missed the measured shifts by 0.3 eV on average, usually too high, and by about 0.9 in diamond, AlN and ZnS, while in ionic oxides most shifts were about 1 eV too high."}, "notes": ["The hole leaves the supercell charged. The screening part includes a correction of +0.06 eV for its periodic images, with the electrons' permittivity of 25.5 that our DFT code gives in r²SCAN.", "Counted from the valence band's top, as the known error's measurements of such crystals are too, a shift tells as much of that top as of the atom's charge. Counted from the Fermi level, as most spectra are, the line would lie higher by up to that top's real distance from the conduction band. The top is r²SCAN's, whose error differs between kinds of state, so a small shift between two crystals with unlike tops may be the functional's.", "If the valence band's top is mainly of the p states of Te, spin–orbit coupling would raise it, and the shift with it, by tenths of an eV.", "The sites of Te are numbered as the structure lists them, and a value without a site is the mean over its atoms.", "A positive shift is a higher binding energy than the reference's. The initial-state part is from the level's depth in the ground state, and the screening part is positive where the hole is screened less well than in the reference. Satellites, vibrations and surfaces are left out.", "The level's depth is from the crystal's own cell, and the screening part from two runs of the supercell with the same settings, with the hole and without. There the hole's atom is a species of its own, and the others may have softer PAW files.", "The reference was calculated at its measured structure.", "The remaining notes are on the crystal's structure and ground state.", "Without spin–orbit coupling, the gap in r²SCAN+rVV10 of a compound of Pb, Bi or Po can be far wider than the real one, as it is in PbTe and Bi₂Te₃.", "With spin–orbit coupling a gap in r²SCAN+rVV10 is usually too narrow, so it needn't be nearer the real one than the gap without."], "structure": {"cell": {"a": 12.943}, "sites": [["Pb", "4a", 0, 0, 0], ["Pb", "24d", 0, 0.25, 0.25], ["Sn", "4b", 0.5, 0.5, 0.5], ["Te", "8c", 0.25, 0.25, 0.25], ["Te", "24e", 0.2527, 0, 0]], "relaxed_in": "r²SCAN+rVV10", "starting_structure": "an ordered model of a disordered alloy, made by putting other elements into a structure from the Materials Project or the Crystallography Open Database and relaxing it with the learned potential PET-OMat"}, "values": {"binding_energy_from_the_valence_band_top_eV": 572.27, "binding_energy_shift_eV": -0.35, "initial_state_part_eV": -0.85, "screening_part_eV": 0.51, "binding_energy_from_the_valence_band_top_by_site_eV": {"Te1": 572.26, "Te2": 572.28}, "binding_energy_shift_by_site_eV": {"Te1": -0.36, "Te2": -0.34}, "initial_state_part_by_site_eV": {"Te1": -0.88, "Te2": -0.84}, "screening_part_by_site_eV": {"Te1": 0.52, "Te2": 0.5}, "counted_from": "the valence band's top", "reference_counted_from": "the Fermi level"}, "ground_state": {"method": "r²SCAN+rVV10", "program": "our DFT code", "energy_above_hull_meV_per_atom": 2, "magnetic_order": "none"}, "run_times": {"this_property": ["Our DFT code, r²SCAN DFPT permittivity and Born charges with their ground state (16 atoms, 4×4×4 k-mesh, 7×7×7 k-mesh for the density and further k-points of its own for the field's response): 85 s on 16 vCPUs (AMD EPYC).", "pydefect, image-charge correction: 2 s on 4 vCPUs (Intel Xeon).", "Its runs, timed or not, include those on its reference."]}}